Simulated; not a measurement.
{"formula": "Rb2AgICl4", "space_group": "C2/c", "property": "orbital make-up of the electronic states", "method": {"name": "r²SCAN+rVV10, with Löwdin's projections of the states", "program": "our DFT code", "known_error": "In our tests on 61 crystals, our DFT code and VASP agreed within 0.05 eV on a centre and 1 point on a share nine times in ten, but another choice of orbitals often changes a share by 10 to 60% of itself, and typically moves a centre by 0.1 eV, or by 0.3 for an early metal's d and 0.7 for a metal's p."}, "notes": ["Our DFT code projects the states on free atoms' orbitals, made orthogonal by Löwdin's method, and our own script averages over energy, so counts and shares are approximate.", "A shell's centre is the mean energy of the middle 80% of its filled states, over all its element's atoms, and its marks are the means around their 10% and 90% points. Its count includes its share of the bonds, so a formally empty shell has one too.", "Energies are from the valence-band top, and states are counted down to −12 eV, or −17 for Rb 4p, I 5p and Cl 3p. A shell may have gaps between its marks, so its centre is a mean and needn't be a level. Weight in a distant band can pull a mark far out, and the centre too.", "The shares of the highest filled and the lowest empty state are means over any states that are degenerate with them. Those within 0.3 eV can differ, since a flatter band nearby can outweigh that state.", "The rest of the states lies in shells that aren't named, such as most elements' outer s, or in no orbital, as between the atoms. Most metals' empty p shells aren't projected on, so their neighbours' counts and shares take in part of that weight.", "These states are calculated without spin–orbit coupling, which would split I 5p and Rb 4p.", "The remaining notes are on the crystal's structure and ground state.", "The gap of a halide in r²SCAN+rVV10 is typically 25 to 35% too narrow, by our tests."], "caution": "The crystal's structure or ground state is in some doubt; see the notes after the results.", "values": {"filled_shells": {"Rb 4p": {"electrons_per_atom": 6.0, "centre_eV": -9.54, "lower_mark_eV": -9.7, "upper_mark_eV": -9.4}, "Ag 4d": {"electrons_per_atom": 9.8, "centre_eV": -1.73, "lower_mark_eV": -3.1, "upper_mark_eV": -0.5}, "I 5p": {"electrons_per_atom": 4.8, "centre_eV": -1.3, "lower_mark_eV": -4.7, "upper_mark_eV": -0.1}, "Cl 3p": {"electrons_per_atom": 5.6, "centre_eV": -2.08, "lower_mark_eV": -3.7, "upper_mark_eV": -0.6}}, "shares_within_0.3_eV_of_the_valence_band_top_percent": {"I 5p": 62, "Cl 3p": 32, "Ag 4d": 5, "the rest": 2}, "shares_within_0.3_eV_of_the_conduction_band_bottom_percent": {"I 5p": 54, "Cl 3p": 32, "the rest": 13}, "shares_of_the_highest_filled_state_percent": {"I 5p": 53, "Cl 3p": 41, "Ag 4d": 5}, "shares_of_the_lowest_empty_state_percent": {"I 5p": 51, "Cl 3p": 28, "the rest": 21}}, "structure": {"cell": {"a": 11.193, "b": 13.957, "c": 8.912, "beta": 126.52}, "sites": [["Rb", "4a", 0, 0, 0], ["Rb", "4c", 0.25, 0.25, 0], ["Ag", "4d", 0.25, 0.25, 0.5], ["I", "4b", 0, 0.5, 0], ["Cl", "8f", 0.0639, 0.2232, 0.5459], ["Cl", "8f", 0.247, 0.0081, 0.941]], "relaxed_in": "r²SCAN+rVV10", "starting_structure": "a calculated one from the Alexandria database"}, "ground_state": {"method": "r²SCAN+rVV10", "program": "our DFT code", "energy_above_hull_meV_per_atom": 125, "magnetic_order": "none"}, "notes_on_the_results": {"notes": ["The highest energy at which Rb 4p holds most of the states is −9.29 eV, and the next band begins 4.45 eV above that.", "The remaining notes are on the crystal's structure and ground state.", "The crystal's relaxation moved far from the starting structure."]}, "run_times": {"this_property": ["Our DFT code, r²SCAN+rVV10 single point with density of states (16 atoms, 4×4×4 k-mesh, 8×8×8 k-mesh for the density of states): 2.6 min on 16 vCPUs (Intel Xeon)."]}}